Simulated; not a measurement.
{"formula": "LaNpO2Cl2", "space_group": "P4mm", "property": "band gap", "method": {"name": "HSE06, without phonons or spin–orbit coupling", "program": "dft", "known_error": "We have no test on such magnets, and in our tests on four magnetic dioxides of actinides HSE06 missed the measured gap by 0.3 eV on average."}, "notes": ["Whether the gap is direct is judged in the zone of the magnetic cell, which is twice as large as the crystal's primitive cell and folds its bands.", "Spin–orbit coupling, which is left out, splits a partly filled f shell, and may change this gap markedly.", "The remaining notes are on the crystal's structure and ground state.", "A partly filled 5f shell has several states in r²SCAN, and a calculation can end in one that is up to 0.1 eV per atom above the lowest, with another gap and another ranking of the magnetic orders.", "The ground state's moments on neptunium are the spins alone, without the orbital moments that spin–orbit coupling brings. The real moments on neptunium, and their order, may be quite different, or they may vanish.", "r²SCAN puts the filled 5f levels of neptunium too high and the empty ones too low, so the real gap may be much wider than r²SCAN's, as it was by 1.5 to 2 eV in our tests of three dioxides.", "r²SCAN can choose the wrong magnetic order, or give one to a crystal that really has none."], "caution": "Some of these results are doubtful; see the notes after them.", "structure": {"cell": {"a": 4.063, "c": 6.92}, "sites": [["La", "1a", 0, 0, 0], ["Np", "1b", 0.5, 0.5, 0.3542], ["O", "2c", 0.5, 0, 0.1798], ["Cl", "1a", 0, 0, 0.5426], ["Cl", "1b", 0.5, 0.5, 0.8063]], "relaxed_in": "r²SCAN", "starting_structure": "a calculated one from the Open Quantum Materials Database"}, "values": {"band_gap_eV": 2.71, "gap_type": "indirect", "least_direct_gap_eV": 2.89, "band_gap_with_spin_orbit_eV": null}, "ground_state": {"method": "r²SCAN", "program": "dft", "energy_above_hull_meV_per_atom": 33, "band_gap_eV": 1.23, "band_gap_with_spin_orbit_eV": 1.03, "magnetic_order": "antiferromagnetic"}, "notes_on_the_results": {"notes": ["HSE06's state is the lower of two that were found with the d or f orbitals filled differently, by 13 meV per atom.", "HSE06 with spin–orbit coupling isn't set up here for magnets. The change that the coupling makes in r²SCAN would leave a gap of 2.51 eV, but what it does to this partly filled shell there needn't hold in HSE06.", "The remaining notes are on the crystal's structure and ground state.", "A run with spin–orbit coupling can settle in several states, so it was started both afresh and from the saved density of a run without the coupling. The start from the density gives the values with the coupling, since it ended 74 meV per Np atom below the fresh start, which had a gap of 0.53 eV. These starts can't rule out a still lower state. Each run that read the density was on the DFT code, and its time includes a repeat of the run that saved it."]}, "run_times": {"this_property": ["HSE06 single point with band energies, 2 runs (12 atoms, 45 k-points, bands at 8 k-points, spin-polarised): 3.9 to 30 min each on 16 vCPUs (Intel Xeon).", "PBEsol+U single point, 2 runs (12 atoms, 18 k-points, spin-polarised): 15 to 34 s each on 4 vCPUs (Intel Xeon).", "PBEsol+U search for the lowest filling of the orbitals (12 atoms, 18 k-points, spin-polarised, light settings): 6.0 min on 4 vCPUs (Intel Xeon).", "Together these used 9.6 vCPU-hours."]}}